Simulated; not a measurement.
{"formula": "Mg3Al", "space_group": "Imm2", "property": "plasma frequency and Fermi velocity", "method": {"name": "r²SCAN", "program": "The DFT code and BoltzTraP2 26.3.1", "known_error": "In our tests on 28 metals, its plasma frequencies missed the measured ones by 13% in the median and were mostly too high, most of all in the magnets Fe and FeSn, at 1.7 and 2.6 times the measured."}, "notes": ["BoltzTraP2 interpolated the bands from 1110 irreducible k-points. The sums over the Fermi surface are at 300 K, without spin–orbit coupling. The plasma frequency is Drude's, unscreened. All electrons are taken to have one mean free path λ, which isn't calculated. Correlations that make electrons heavier are left out."], "caution": "The crystal's structure or ground state is in some doubt; see the notes after the results.", "values": {"plasma_frequency_eV": 7.61, "rms_fermi_velocity_1e5_m_per_s": 10.9, "resistivity_times_mean_free_path_1e-16_ohm_m2": 9.78, "lowest_plasma_frequency_eV": 7.48, "highest_plasma_frequency_eV": 7.81, "resistivity_times_mean_free_path_along_best_axis_1e-16_ohm_m2": 9.19, "resistivity_times_mean_free_path_along_worst_axis_1e-16_ohm_m2": 10.3}, "structure": {"cell": {"a": 3.079, "b": 10.055, "c": 5.344}, "sites": [["Mg", "2a", 0, 0, 0], ["Mg", "4d", 0, 0.2429, 0.3417], ["Al", "2b", 0, 0.5, 0.0123]], "relaxed_in": "r²SCAN", "starting_structure": "a calculated one from the Alexandria database"}, "ground_state": {"method": "r²SCAN", "program": "dft", "energy_above_hull_meV_per_atom": 45, "magnetic_order": "none"}, "notes_on_the_results": {"notes": ["The plasma frequency is 7.81 eV along b, 7.53 along c and 7.48 along a, with a root mean square of 7.61. On their own k-mesh, these sums have 0.38 states per eV and atom at the Fermi level.", "The resistivity times λ is 9.19 × 10⁻¹⁶ Ω m² along b, 9.91 along c and 10.3 along a, with a harmonic mean of 9.78.", "The remaining notes are on the crystal's structure and ground state.", "Another structure of this formula, one from the Materials Project in space group P6_3/mmc, lies 26 meV per atom below the crystal."]}, "run_times": {"this_property": ["r²SCAN single point with band energies, 4 runs (4 atoms, 540 k-points): from 23 s (bands at 159 k-points) to 30 s (bands at 320 k-points) on 4 vCPUs (Intel Xeon), summing to 1.8 min.", "r²SCAN single point with band energies (4 atoms, 540 k-points, bands at 1,110 k-points): 15 s on 16 vCPUs (Intel Xeon).", "BoltzTraP2, band interpolation and Boltzmann transport, 3 runs (4 atoms, 4 bands): from 11 s (159 irreducible k-points) to 13 s (1,110 irreducible k-points) on 4 vCPUs (AMD EPYC), summing to 36 s.", "Together these used 13 vCPU-minutes."]}}